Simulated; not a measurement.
{"formula": "FeB12H12", "space_group": "P-1", "property": "refractive index and optical absorption", "method": {"name": "r²SCAN+rVV10 by independent particles, moved to HSE06's gap, without excitons, local fields, phonons or spin–orbit coupling", "program": "dft", "known_error": "We have no test on magnets, and in our tests on 54 other crystals with direct gaps over 1.2 eV, it missed the refractive index measured below the gap by 3% on average."}, "notes": ["HSE06 can open a false gap in a magnetic chalcogenide, pnictide or intermetallic compound of V, Cr, Fe, Co or Ni that is really a metal, or make a real gap far too wide: in one of our tests three times the measured one.", "The onsets share the error of HSE06's gap. In our tests on 44 magnetic insulators of 3d metals, HSE06 missed the measured gap, mostly an edge of absorption, by 0.7 eV on average, and was usually too wide.", "The remaining notes are on the crystal's structure and ground state.", "Without a U, the gap in r²SCAN+rVV10 of a compound with moments on an open d shell can be several times too narrow.", "r²SCAN+rVV10 can choose the wrong magnetic order, or give one to a crystal that really has none."], "caution": "Some of these results are doubtful; see the notes after them.", "structure": {"cell": {"a": 6.499, "b": 6.666, "c": 11.423, "alpha": 80.45, "beta": 79.11, "gamma": 69.33}, "sites": [["Fe", "2i", 0.1876, 0.2028, 0.2374], ["B", "2i", 0.0372, 0.5694, 0.2021], ["B", "2i", 0.0402, 0.9331, 0.2958], ["B", "2i", 0.0542, 0.1486, 0.8189], ["B", "2i", 0.0564, 0.2866, 0.6695], ["B", "2i", 0.1849, 0.4806, 0.329], ["B", "2i", 0.1875, 0.6993, 0.0877], ["B", "2i", 0.1879, 0.7056, 0.3877], ["B", "2i", 0.1907, 0.9243, 0.1462], ["B", "2i", 0.3352, 0.472, 0.1796], ["B", "2i", 0.3382, 0.8355, 0.2733], ["B", "2i", 0.4297, 0.5533, 0.2943], ["B", "2i", 0.4316, 0.6919, 0.145], ["H", "2i", 0.0606, 0.8921, 0.6663], ["H", "2i", 0.0617, 0.5404, 0.8218], ["H", "2i", 0.1862, 0.3113, 0.3902], ["H", "2i", 0.1884, 0.6939, 0.9843], ["H", "2i", 0.1886, 0.7094, 0.4911], ["H", "2i", 0.1908, 0.093, 0.0845], ["H", "2i", 0.2206, 0.0425, 0.858], ["H", "2i", 0.224, 0.2818, 0.6052], ["H", "2i", 0.4009, 0.3121, 0.9192], ["H", "2i", 0.4046, 0.5533, 0.666], ["H", "2i", 0.4358, 0.297, 0.1417], ["H", "2i", 0.4371, 0.9455, 0.2969]], "relaxed_in": "r²SCAN+rVV10", "starting_structure": "a guess, made by putting other elements into another crystal's structure, and relaxing or resizing it with learned potentials"}, "values": {"refractive_index_at_long_wavelengths": 1.8, "electronic_permittivity": 3.25, "refractive_index_at_589_nm": 1.83, "refractive_index_at_589_nm_by_polarisation": {"nearly perpendicular to the bc plane": 1.76, "at 10° from c": 1.76, "along b": 1.96}, "birefringence_at_long_wavelengths": 0.181, "birefringence_at_589_nm": 0.203, "abbe_number": 40, "onset_of_direct_absorption_at_1_per_μm_eV": 4.69, "onset_above_band_gap_eV": 1.29, "onset_of_direct_absorption_at_10_per_μm_eV": 4.73, "direct_absorption_at_589_nm_per_μm": 0, "efficiency_of_an_ideal_solar_cell_0.5_μm_thick_by_direct_absorption_percent": 0.1}, "ground_state": {"method": "r²SCAN+rVV10", "program": "dft", "energy_above_hull_meV_per_atom": 0, "magnetic_order": "antiferromagnetic"}, "notes_on_the_results": {"notes": ["Every transition is moved up by 2.37 eV, which makes the least direct gap 3.40 eV, as in HSE06. That is also its band gap.", "The transition across r²SCAN+rVV10's least direct gap is forbidden or nearly so: its Kane energy 2|p|²/m is under 0.01 eV. No transition at that point up to 3.0 eV higher has a mean Kane energy of 1 eV.", "Direct absorption that is under 1 per μm, but can still matter in a thick piece, begins at the least direct gap of 3.40 eV.", "Some polarisation reaches 1 per μm at 4.68 eV, and at 5.09 eV all of them do, a spread of 0.41 eV. The first polarisation lies at 7° from b and the last at 41° from a, 84° apart.", "Up to 10 eV, the mean ε₂, smoothed by 0.1 eV, has peaks of 0.48 at 4.8 eV, 2.0 at 5.9 eV and 1.7 at 7.4 eV.", "The shift exceeds the gap that it corrects, so the strength of the absorption near the edge is uncertain. Where that absorption is strong, the index is uncertain too, even at long wavelengths. In a magnet one shift for all transitions is crude, and those within an ion's own shell, which colour many such crystals, are missing. Local fields would lower the index and the absorption most for light polarised perpendicular to its chains.", "The remaining notes are on the crystal's structure and ground state.", "The crystal's relaxation began in space group C2/c with 50 atoms in the primitive cell, and didn't keep that symmetry."]}, "run_times": {"this_property": ["HSE06 single point with band energies (100 atoms, 6 k-points, bands at 6 k-points, spin-polarised): 83 s on 32 vCPUs (Intel Xeon).", "r²SCAN+rVV10 single point with independent-particle optics (100 atoms, 48 k-points, 24-point k-mesh for the optics, 376 bands, k·p interpolation between the k-points, spin-polarised): 2.5 min on 16 vCPUs (AMD EPYC).", "r²SCAN+rVV10 single point with independent-particle optics (100 atoms, 48 k-points, 1 k-point for the optics, 137 empty bands, spin-polarised): 5.1 min on 16 vCPUs (AMD EPYC).", "Together these used 2.8 vCPU-hours."]}}